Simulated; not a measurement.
{"formula": "V5Ru6As", "space_group": "Immm", "property": "Bader charges", "method": {"name": "r²SCAN, with Bader's analysis of the density", "program": "our DFT code", "known_error": "In our tests on over 100 crystals, our DFT code's and VASP's mean charges of an element differed by 0.01 e in the median, and by about 0.3 e at most, in perchlorates, where our DFT code's match a calculation with all the electrons."}, "notes": ["Sites are numbered by element in the order of the structure's list, and are given only where an element's atoms differ by 0.05 e or more.", "A Bader charge is not an oxidation state: in a salt it's usually smaller, and in an alloy it also counts how the atoms share the space.", "Our own script averages the atoms' charges, and gives any maximum of the density on a bond between two like atoms of a non-metal or metalloid to those atoms.", "Electrons between the atoms, as in an electride, count as an atom's unless the density has a maximum there.", "The remaining notes are on the crystal's structure and ground state.", "r²SCAN can give a metal moments that are too large, or that the real one lacks, and can choose the wrong order."], "caution": "The crystal's structure or ground state is in some doubt; see the notes after the results.", "values": {"mean_charges_e": {"V": 1.08, "Ru": -0.87, "As": -0.19}, "charges_of_unlike_sites_e": {"V1": 0.98, "V2": 1.13, "V3": 1.09, "Ru1": -0.81, "Ru2": -0.9}, "mean_basin_volumes_Å3": {"V": 9.5, "Ru": 16.7, "As": 13.5}}, "structure": {"cell": {"a": 4.114, "b": 6.377, "c": 12.301}, "sites": [["V", "2a", 0, 0, 0], ["V", "4i", 0, 0, 0.3174], ["V", "4j", 0.5, 0, 0.1464], ["Ru", "4h", 0, 0.2249, 0.5], ["Ru", "8l", 0, 0.2644, 0.1682], ["As", "2d", 0.5, 0, 0.5]], "relaxed_in": "r²SCAN", "starting_structure": "a calculated one from the Alexandria database"}, "ground_state": {"method": "r²SCAN", "program": "our DFT code", "energy_above_hull_meV_per_atom": 45, "magnetic_order": "antiferromagnetic", "kind_of_order_is_decided_in_this_method": false}, "notes_on_the_results": {"notes": ["The remaining notes are on the crystal's structure and ground state.", "The magnetic order is undecided, since the lowest states are too close to rank with confidence."]}, "run_times": {"this_property": ["Our DFT code, r²SCAN single point with Bader charges (24 atoms, 288 k-points, spin-polarised): 2.1 min on 16 vCPUs (AMD EPYC)."]}}